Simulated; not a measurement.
{"formula": "MnHfSnO6", "space_group": "P4_2nm", "property": "orbital make-up of the electronic states", "method": {"name": "r²SCAN+U (U = 1.7 eV on Mn), with Löwdin's projections of the states", "program": "our DFT code", "known_error": "In our tests on eleven compounds of Cr to Ni, VASP's U, which acts on other orbitals than our DFT code's, gave the d states 1 to 9 points more of the valence edge, in one made the lowest empty state another band's, and moved the d states' centre up by up to 0.4 eV and the anion's p down by up to 0.6 in the five where those were compared, while another choice of orbitals often changes a share by 10 to 60% of itself."}, "notes": ["Our DFT code projects the states on free atoms' orbitals, made orthogonal by Löwdin's method, and our own script averages over energy, so counts and shares are approximate.", "A shell's centre is the mean energy of the middle 80% of its filled states, over all its element's atoms, and its marks are the means around their 10% and 90% points. Its count includes its share of the bonds, so a formally empty shell has one too.", "What a shell has below the lowest energy that is counted, as in the 2s bands of N, O and F, is left out, so its count can be short.", "Energies are from the valence-band top, and states are counted down to −12 eV, or −17 for Sn 5s. A shell may have gaps between its marks, so its centre is a mean and needn't be a level. Weight in a distant band can pull a mark far out, and the centre too.", "The U lowers the filled states of the shell that it acts on and raises the empty ones, so these figures depend on its size.", "The shares of the highest filled and the lowest empty state are means over any states that are degenerate with them. Those within 0.3 eV can differ, since a flatter band nearby can outweigh that state.", "The rest of the states lies in shells that aren't named, such as most elements' outer s, or in no orbital, as between the atoms. Most metals' empty p shells aren't projected on, so their neighbours' counts and shares take in part of that weight.", "These states are calculated without spin–orbit coupling, which would split Hf 5d and Sn 5p.", "The remaining notes are on the crystal's structure and ground state.", "In our tests on oxides, the gap in r²SCAN with a U missed measured ones by 0.5 eV on average, and was about as often too wide as too narrow.", "r²SCAN+U can choose the wrong magnetic order, or give one to a crystal that really has none."], "structure": {"cell": {"a": 4.677, "c": 9.297}, "sites": [["Mn", "2a", 0, 0, 0], ["Hf", "2a", 0, 0, 0.3328], ["Sn", "2a", 0, 0, 0.6656], ["O", "4c", 0.1894, 0.1894, 0.1562], ["O", "4c", 0.1868, 0.1868, 0.8428], ["O", "4c", 0.2096, 0.2096, 0.4996]], "relaxed_in": "r²SCAN+U (U = 1.7 eV on Mn)", "starting_structure": "a calculated one from the Alexandria database"}, "values": {"filled_shells": {"Mn 3d": {"electrons_per_atom": 4.7, "centre_eV": -4.17, "lower_mark_eV": -5.8, "upper_mark_eV": -1.7}, "Hf 5d": {"electrons_per_atom": 1.6, "centre_eV": -3.59, "lower_mark_eV": -5.9, "upper_mark_eV": -1.5}, "Sn 5s": {"electrons_per_atom": 0.6, "centre_eV": -6.79, "lower_mark_eV": -7.3, "upper_mark_eV": -4.0}, "Sn 5p": {"electrons_per_atom": 0.8, "centre_eV": -4.32, "lower_mark_eV": -5.8, "upper_mark_eV": -2.1}, "O 2p": {"electrons_per_atom": 5.0, "centre_eV": -2.7, "lower_mark_eV": -5.4, "upper_mark_eV": -0.8}}, "shares_within_0.3_eV_of_the_valence_band_top_percent": {"O 2p": 98, "the rest": 1}, "shares_within_0.3_eV_of_the_conduction_band_bottom_percent": {"Mn 3d": 52, "O 2p": 31, "Hf 5d": 6, "Sn 5s": 1, "Sn 5p": 1, "the rest": 9}, "shares_of_the_highest_filled_state_percent": {"O 2p": 99}, "shares_of_the_lowest_empty_state_percent": {"Mn 3d": 53, "O 2p": 27, "Hf 5d": 9, "Sn 5s": 1, "Sn 5p": 1, "the rest": 9}}, "ground_state": {"method": "r²SCAN+U", "program": "our DFT code", "energy_above_hull_meV_per_atom": 72, "magnetic_order": "antiferromagnetic"}, "run_times": {"this_property": ["Our DFT code, r²SCAN+U single point with density of states (36 atoms, 4×4×4 k-mesh, 9×9×9 k-mesh for the density of states, spin-polarised): 2.2 min on 16 vCPUs (AMD EPYC)."]}}